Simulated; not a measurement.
{"formula": "HgSn2As2", "space_group": "R-3m", "property": "band gap", "method": {"name": "HSE06, without phonons or spin–orbit coupling, but for the values that name the coupling", "program": "dft", "known_error": "In our tests HSE06 closed several narrow gaps, of up to 0.3 eV, and an optical one of 0.75 eV. A zero can also be false where the real crystal has a lower symmetry."}, "values": {"band_gap_eV": 0.0, "band_gap_with_spin_orbit_eV": 0.0}, "structure": {"cell": {"a": 4.022, "c": 27.169}, "sites": [["Hg", "3a", 0, 0, 0], ["Sn", "6c", 0, 0, 0.4102], ["As", "6c", 0, 0, 0.2079]], "relaxed_in": "r²SCAN+rVV10", "starting_structure": "a calculated one from the Alexandria database"}, "ground_state": {"method": "r²SCAN+rVV10", "program": "dft", "energy_above_hull_meV_per_atom": 93, "band_gap_eV": 0.0, "band_gap_with_spin_orbit_eV": 0.0, "magnetic_order": "none"}, "notes_on_the_results": {"notes": ["When HSE06 is made self-consistent with spin–orbit coupling, there is still no gap."]}, "run_times": {"this_property": ["HSE06 single point with band energies (5 atoms, 121 k-points, bands at 6 k-points): 76 s on 16 vCPUs (Intel Xeon).", "r²SCAN+SOC single point with band energies (5 atoms, 256 k-points, with a search for the band edges over many further k-points): 11 s on 16 vCPUs (AMD EPYC).", "HSE06+SOC single point with band energies (5 atoms, 121 k-points, bands at 3 k-points): 3.1 min on 16 vCPUs (AMD EPYC).", "r²SCAN single point, 2 runs (5 atoms): 6 s (100 k-points) and 13 s (784 k-points) on 4 vCPUs.", "r²SCAN single point with band energies (5 atoms, 432 k-points, bands at 208 k-points): 20 s on 4 vCPUs (AMD EPYC).", "Together these used 76 vCPU-minutes."]}}